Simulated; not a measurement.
{"formula": "CsPb2Br5", "space_group": "I4/mcm", "property": "the elastic constants, and the bulk, shear and Young's moduli", "method": {"name": "small strains, starting from the crystal as relaxed in optB88-vdW", "program": "VASP 6.6.1", "run_in": "optB88-vdW", "as_run": ["VASP strained the relaxed crystal, in optB88-vdW."], "by_quantity": ["bulk modulus: optB88-vdW, Hill's mean"], "in_general": "The cell is strained slightly along each independent direction, its atoms are relaxed, and the elastic constants are read from the stresses, in the ground state's own method and magnetic order. The moduli are Hill's means for a dense polycrystal at 0 K. They say how a perfect crystal gives at first, and nothing of when it yields or breaks. Our DFT code, VASP or ABINIT gives the forces and stresses, and our own scripts fit the constants to them. Outside our DFT code they also relax the atoms, and they correct VASP's stress for its cutoff."}, "notes": ["VASP strained the relaxed crystal, in optB88-vdW."], "structure": {"cell": {"a": 8.531, "c": 14.94}, "sites": [["Cs", "4a", 0, 0, 0.25], ["Pb", "8h", 0.1649, 0.6649, 0], ["Br", "4c", 0, 0, 0], ["Br", "16l", 0.1515, 0.6515, 0.3678]], "relaxed_in": "optB88-vdW", "starting_structure": "a calculated one from the Materials Project"}, "values": {"bulk_modulus_in_GPa": 19, "shear_modulus_in_GPa": 11, "Young's_modulus_in_GPa": 27}, "notes_on_the_results": {"notes": ["Elastic constants in GPa (atoms relaxed under strains of about 1%, x along a and y in the plane of a and b): C₁₁ = 37.2, C₁₂ = 22.6, C₁₃ = 10.4, C₃₃ = 20.7, C₄₄ = 10.7, C₆₆ = 17.2.", "A polycrystal, by Hill's mean: bulk modulus 18.7 GPa, shear modulus 10.6 GPa, Young's modulus 26.7 GPa, Poisson's ratio 0.26."]}, "run_times": {"this_calculation": ["The learned potential PET-OMat, finite-difference Hessian to precondition DFT's relaxation, 5 runs (16 atoms): 8 to 13 s each on 4 vCPUs (Intel Xeon), summing to 58 s.", "VASP, optB88-vdW relaxation in a fixed cell for the elastic constants, 5 runs (16 atoms, 32 k-points): from 1.9 min (2 steps) to 3.9 min (3 steps) on 32 vCPUs, summing to 14 min.", "Together these used 7.7 vCPU-hours."]}}